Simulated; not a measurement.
{"formula": "Cs2AgF4", "space_group": "Cmce", "property": "relaxed structure and ground state", "method": {"name": "PBE", "program": "VASP 6.6.1", "in_general": "The crystal is relaxed with density functional theory in VASP, a plane-wave PAW code, using PBE, a GGA functional, with spin. DFT starts from a learned potential's guess (PET-MAD or PET-OMat) where that lies near the starting structure, and from the starting structure too where the guess goes far. A few collinear magnetic orders are tried wherever a moment survives, and the relaxation keeps the starting symmetry unless such an order lowers it. All this is at 0 K, for perfectly ordered crystals, without zero-point energy, spin–orbit coupling, a Hubbard U or long-range dispersion forces. VASP gives the energies, forces and stresses, and our own optimiser moves the atoms and the cell, with the stress corrected for the finite cutoff.", "caveats": ["An early structure has it in I4/mmm. This is the accepted orthorhombic one, with long and short Ag–F bonds in each layer."]}, "values": {"volume_Å3_per_atom": 22.72, "density_g_per_cm3": 4.7, "formation_energy_eV_per_atom": -2.1, "band_gap_eV": 0.38, "least_direct_gap_eV": 1.15, "magnetic_order": "ferromagnetic", "net_spin_moment_μB_per_formula_unit": 1.0, "largest_atomic_spin_moment_μB": 0.52}, "structure": {"cell": {"a": 14.444, "b": 6.637, "c": 6.636}, "sites": [["Cs", "8d", 0.3583, 0, 0], ["Ag", "4a", 0, 0, 0], ["F", "8d", 0.1497, 0, 0], ["F", "8f", 0, 0.227, 0.227]], "relaxed_in": "PBE", "starting_structure": "a calculated one from the Materials Project", "before_relaxation": {"space_group": "Cmce", "cell": {"a": 14.291, "b": 6.435, "c": 6.434}, "sites": [["Cs", "8d", 0.3566, 0, 0], ["Ag", "4a", 0, 0, 0], ["F", "8d", 0.1494, 0, 0], ["F", "8f", 0, 0.2325, 0.2307]]}}, "notes_on_the_results": {"notes": ["Relaxed Cs₂AgF₄: space group Cmce, 14 atoms in the primitive cell, 22.72 Å³ per atom, 4.70 g/cm³", "Neighbours: Cs has 9 F (1 at 3.01, 4 at 3.12 and 4 at 3.32 Å). Ag has 6 F (2 at 2.13, 2 at 2.16 and 2 at 2.56 Å) [AgF₆ octahedron, uneven bonds]. F1 has 1 Ag at 2.16 Å and 5 Cs (1 at 3.01 and 4 at 3.32 Å). F2 has 2 Ag at 2.13 and 2.56 Å (180° apart) and 4 Cs at 3.12 Å. The shortest Cs–Ag distance is 3.90 Å.", "DFT ends in this structure both from the starting structure and from a learned potential's guess.", "Formation energy: −2.100 eV per atom, from bcc Cs (space group Im-3m), fcc Ag (space group Fm-3m) and F₂ molecules.", "Magnetism: undecided, since the lowest states are too close to rank with confidence. One has opposed spins and no net moment, and the results here are for another, which is ferromagnetic, with a net moment of 1.00 μB per formula unit (μ₀M = 0.073 T). The pairs that F bridges at over 140° are Ag–F–Ag at 4.69 Å (180°). The moments within atomic spheres, whose radii are about 0.4 of each atom's shortest bond and so grow with it, are Ag 0.52, F1 0.11, F2 0.11 μB.", "This is the lowest state found from nine collinear starts. On the structure relaxed from parallel spins, rougher runs with fewer k-points give the states these energies in meV per Ag, by the share of Ag–Ag pairs that are opposed: none at 4.69 Å, none at 6.64 Å and all at 7.95 Å, −4.9; parallel, 0; half at 4.69 Å, half at 6.64 Å and all at 7.95 Å, +3.8; half at 4.69 Å, half at 6.64 Å and half at 7.95 Å, +4.0; all at 4.69 Å, none at 6.64 Å and all at 7.95 Å, +11.8. With the full k-points, and relaxed only where that promised a gain, the best other state lies within 0.1 meV per Ag of it. The list leaves out further states, from +5.3 up.", "Band gap (PBE): 0.38 eV, from the top of the valence bands at Γ in the majority spin to the bottom of the conduction bands at the zone-boundary point k = (1, 0, 0.5) in the other. The least direct gap within one spin is 1.15 eV, at a point near k = (0, 0.2, 0.24). Here k is in the reciprocal axes of the conventional cell."]}, "run_times": {"this_calculation": ["VASP, PBE single point, 11 runs (14 atoms): from 48 s (36 k-points, light settings) to 3.2 min (96 k-points, spin-polarised) on 16 vCPUs, summing to 18 min.", "VASP, PBE single point, 8 runs (28 atoms, spin-polarised): from 2.3 min (16 k-points, light settings) to 13 min (24 k-points, light settings) on 32 vCPUs, summing to 51 min.", "The learned potential PET-OMat, finite-difference Hessian to precondition DFT's relaxation, 2 runs (14 atoms): 10 to 11 s each on 4 vCPUs (AMD EPYC).", "VASP, PBE relaxation, 2 runs (14 atoms, spin-polarised): 4.3 min (16 k-points, 4 steps) and 12 min (72 k-points, 6 steps) on 16 vCPUs.", "VASP, PBE single point with band energies (14 atoms, 64 k-points, bands at 172 k-points, spin-polarised): 14 min on 16 vCPUs (AMD EPYC).", "Together these used 40 vCPU-hours."]}}